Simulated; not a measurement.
{"formula": "Nb2Te3Se", "space_group": "P-6m2", "property": "a calculation that gave no result", "of": {"calculation": "magnetocrystalline anisotropy", "settings": {"functional": "r2SCAN", "self-consistent": false}}, "method": {"name": "magnetocrystalline anisotropy, for the crystal as relaxed in r²SCAN+rVV10", "program": "dft"}, "notes": ["The remaining notes are on the crystal's structure and ground state.", "r²SCAN+rVV10 can give a metal moments that are too large, or that the real one lacks, and can choose the wrong order."], "caution": "The crystal's structure or ground state is in some doubt; see the notes after the results.", "structure": {"cell": {"a": 3.637, "c": 27.643}, "sites": [["Nb", "1a", 0, 0, 0], ["Nb", "1b", 0, 0, 0.5], ["Nb", "2h", "1/3", "2/3", 0.2434], ["Te", "2g", 0, 0, 0.1765], ["Te", "2g", 0, 0, 0.3103], ["Te", "2h", "1/3", "2/3", 0.4331], ["Se", "2h", "1/3", "2/3", 0.0585]], "relaxed_in": "r²SCAN+rVV10", "starting_structure": "a calculated one from the Alexandria database"}, "ground_state": {"method": "r²SCAN+rVV10", "program": "dft", "energy_above_hull_meV_per_atom": 27, "magnetic_order": "ferromagnetic", "kind_of_order_is_decided_in_this_method": false}, "notes_on_the_results": {"notes": ["The anisotropy is not settled, since the spins' response to spin–orbit coupling could not be solved.", "The remaining notes are on the crystal's structure and ground state.", "The magnetic order is undecided, since the lowest states are too close to rank with confidence."]}, "run_times": {"this_calculation": ["r²SCAN single point with force-theorem magnetic anisotropy, stopped by an error (12 atoms, 200 k-points, spin-polarised): 1.9 min on 16 vCPUs (Intel Xeon)."]}}